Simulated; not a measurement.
{"formula": "TiNi5Si", "space_group": "P4/mmm", "property": "electric field gradients and quadrupole couplings", "method": {"name": "r²SCAN", "program": "our DFT code", "known_error": "In our tests on 74 crystals, 83 quadrupole couplings of various elements lay typically 10% from the measured ones, and within 25% four times in five, though small ones can be far off."}, "notes": ["The gradients are for atoms at rest. Vzz is the tensor's principal value of largest size. A coupling is the size of eQVzz/h, for the isotope's tabulated quadrupole moment Q (Stone, IAEA, INDC(NDS)-0833, 2021). A site's number counts its element's sites in the structure's order."], "caution": "Some of these results are doubtful; see the notes after them.", "values": {"sites": {"Ti": {"Vzz_1e21_V_per_m2": 0.48, "asymmetry": 0.0, "Vzz_axis": "along c", "isotope": "49Ti", "quadrupole_coupling_size_MHz": 2.84, "highest_NQR_line_MHz": 0.609}, "Ni1": {"Vzz_1e21_V_per_m2": -2.43, "asymmetry": 0.0, "isotope": "61Ni", "quadrupole_coupling_size_MHz": 9.52, "highest_NQR_line_MHz": 4.76}, "Ni2": {"Vzz_1e21_V_per_m2": -1.79, "asymmetry": 0.59, "isotope": "61Ni", "quadrupole_coupling_size_MHz": 7.01, "highest_NQR_line_MHz": 3.71}, "Si": {"Vzz_1e21_V_per_m2": 1.15, "asymmetry": 0.0}}}, "structure": {"cell": {"a": 3.625, "c": 6.237}, "sites": [["Ti", "1a", 0, 0, 0], ["Ni", "1c", 0.5, 0.5, 0], ["Ni", "4i", 0, 0.5, 0.2818], ["Si", "1d", 0.5, 0.5, 0.5]], "relaxed_in": "r²SCAN", "starting_structure": "a calculated one from the Alexandria database"}, "ground_state": {"method": "r²SCAN", "program": "our DFT code", "energy_above_hull_meV_per_atom": 69, "magnetic_order": "none"}, "notes_on_the_results": {"notes": ["The gradient at Ni1 and Ni2 is less sure than the known error says. In our repeats of gradients over 0.3 × 10²¹ V/m² that passed our other checks, our DFT code's and VASP's sizes differed by over a quarter at 17 of 48 sites of Ni and 12 of 44 of Ir, against 4% of all others.", "At Ni1, Ni2 and Si, a coarser mesh of k-points may change the gradient by up to a quarter, or by 0.04 × 10²¹ V/m² where it is small."]}, "run_times": {"this_property": ["Our DFT code, r²SCAN single point with electric field gradients (7 atoms, 4,608 k-points): 14 s on 16 vCPUs (AMD EPYC).", "Our DFT code, r²SCAN single point with electric field gradients (7 atoms, 2,250 k-points): 37 s on 4 vCPUs (AMD EPYC).", "Together these used 6.2 vCPU-minutes."]}}